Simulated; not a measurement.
{"formula": "TiV2Co9", "space_group": "P4/mmm", "property": "magnetic ground state among collinear orders", "method": {"name": "r²SCAN", "program": "dft", "known_error": "On metals of V to Ni other than oxides and halides in our tests, it told rightly whether a magnet has a net moment or is an antiferromagnet in 82 of 96, made strong magnets' net moments 14% too large on average, and gave moments to 13 of 22 that have no magnetic order. Its competing phases and elements may have used any of our builds. Put on one zero, their energies agreed within 0.13 meV per atom in nine of ten, but about one magnetic run in fifty ended in another state."}, "notes": ["The moments are spins alone, and a site's is that within a sphere whose radius is about 0.4 of its atom's shortest bond.", "A label such as Co1 counts that element's sites, in the structure's order.", "Moments that are too large can reverse the polarisation's sign, as they do in iron.", "r²SCAN puts the magnetic metals Cr, Fe and Co too low in energy beside many of their compounds, so one that has been made can seem unstable, most of all where that element is among its competing phases.", "In our tests r²SCAN made most magnetic metals' net moments too large, a few by over half. A weak moment can be several times too large, and even a large one may not be real."], "caution": "Some of these results are doubtful; see the notes after them.", "structure": {"cell": {"a": 3.539, "c": 10.618}, "sites": [["Ti", "1a", 0, 0, 0], ["V", "2g", 0, 0, 0.3329], ["Co", "1c", 0.5, 0.5, 0], ["Co", "2e", 0, 0.5, 0.5], ["Co", "2h", 0.5, 0.5, 0.3361], ["Co", "4i", 0, 0.5, 0.1739]], "relaxed_in": "r²SCAN", "starting_structure": "a calculated one from the Alexandria database"}, "values": {"magnetic_order": "ferrimagnetic", "kind_of_order_is_decided_in_this_method": true, "net_moment_μB_per_formula_unit": 6.51, "magnetisation_T": 0.57, "site_moments_μB": {"Ti": -0.55, "V": -1.17, "Co1": 1.12, "Co2": 1.25, "Co3": 1.28, "Co4": 1.18}, "spin_polarisation_at_fermi_level_percent": -93, "list_of_orders": [{"order": "the ground state's order (spins opposed in all of the Co4–V pairs at 2.45 Å, none of the Co3–Co4 pairs at 2.47 Å, none of the Co2–Co3 pairs at 2.48 Å and none of the Co2–Co4 pairs at 3.46 Å)", "energy_meV_per_magnetic_atom": 0}, {"order": "spins opposed in all of the Co4–V pairs at 2.45 Å, none of the Co3–Co4 pairs at 2.47 Å, half of the Co2–Co3 pairs at 2.48 Å and half of the Co2–Co4 pairs at 3.46 Å (0.1 μB on Ti and 0.2 to 0.9 μB on V)", "energy_meV_per_magnetic_atom": 43}, {"order": "spins opposed in all of the Co3–Co4 pairs at 2.47 Å, none of the Co2–Co3 pairs at 2.48 Å and all of the Co2–Co4 pairs at 3.46 Å (0.4 μB on Ti and no moment on V)", "energy_meV_per_magnetic_atom": 46}]}, "ground_state": {"method": "r²SCAN", "program": "dft", "energy_above_hull_meV_per_atom": 39}, "notes_on_the_results": {"notes": ["By their coarse meshes of k-points, the list's energies can be several meV off.", "The polarisation is averaged over about 0.1 eV, and is negative since it favours the minority spin.", "Spins are opposed in all of the Co4–V pairs at 2.45 Å and in none of the Co3–Co4 pairs at 2.47 Å.", "This is the lowest state found from 68 collinear starts. The list's distances and energies, per V or Co atom, are from rougher runs with fewer k-points, on the structure relaxed from parallel spins. Some spins of a parallel start turned over by themselves, so there is no relaxed parallel state to compare with. The list leaves out further states, from +69 up."]}}